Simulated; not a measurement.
{"series": "A vacancy of O, in a stack of amorphous Al₂O₃ between Mo(110) electrodes, by its depth", "what_changes": "its depth", "about": "These values are gathered from the members' own records, and the series may have further members that aren't given here. A pair of members is compared in the methods that have both. The methods disagree on it if two put it in opposite orders, each by more than any stated margin, and it's otherwise too close to tell if one is within that margin. Signs are counted likewise. A percentage is null where the mean size is within the margin. Agreement between methods doesn't show that they're right.", "quantities": [{"quantity": "the formation energy at the electrode's Fermi level, with atoms from their elements, in eV", "methods_and_checks": ["Plane-wave PAW DFT, with waves that fade out about a cutoff of 510 eV and end at 561, a shifted 2×2×1 k-mesh and 0.2 eV of Gaussian smearing, extrapolated to none. The meta-GGA r²SCAN relaxed all the atoms, and so did the screened hybrid HSE06 for a defect that was put over 3.5 Å into the oxide. The other values, with the meta-GGA LAK's and the GGA PBEsol's, are single points on r²SCAN's structures. Each functional's last run had a search for lower electronic states, and a free spin unless a note says otherwise. A hybrid gives the oxide the widest gap of these, and is the least suited to the metal. Against 10 measured barriers for electrons, in stacks with stoichiometric interfaces, HSE06 was 1.34 eV off on average (42% of their size), mostly too low. That failed our check, as it did no better between like cases than predicting no change. Against 8 measured barriers for electrons, in stacks with oxidised interfaces, HSE06 was 0.80 eV off on average (25% of their size), mostly too low. That failed our check, as it did no better between like cases than predicting no change. A defect's shift of the barrier had the measured sign in 9 of 9 cases in HSE06, as a median over sites, though 7 of those medians were under 0.1 eV. No formation energy or size of a shift was checked. The members also differ in their sites' own bonding. The cell is neutral, so any charge on the defect comes from the electrodes, whose Fermi level sets it. Every value is for this cell's 8.9 × 10¹³ defects per cm², with no correction to a lone defect. Inside the oxide that density favours smaller charges, lowers a positive defect's levels and raises a negative one's. No value has vibrations or temperature. "], "members": [{"member": "1.1 Å from the electrode's outer plane at interface 1, where O181 had three Mo and one Al", "HSE06": 4.02, "LAK": 4.13, "r²SCAN": 4.21, "PBEsol": 3.98}, {"member": "3.7 Å from the electrode's outer plane at interface 1, in the amorphous Al₂O₃, where O115 had three Al", "note": "In HSE06 and r²SCAN the bonding also changed over 5 Å from the defect (Al81–O178), which is particular to this model, and the bands' shifts include that dipole. The barrier's shift is this form's, and not the defect's in general. In r²SCAN another form, in which no atom has left its site, is 0.01 eV higher, and at this cell's density shifts it by −0.36 eV instead of −0.76.", "HSE06": 6.52, "LAK": 6.83, "r²SCAN": 6.83}, {"member": "5.4 Å from the electrode's outer plane at interface 1, in the amorphous Al₂O₃, where O221 had two Al", "note": "In HSE06 and r²SCAN the bonding also changed over 5 Å from the defect (7 bonds), which is particular to this model, and the bands' shifts include that dipole. Atoms there moved by up to 1.0 Å, so in another cell the energy could differ by half an eV or more.", "HSE06": 4.44, "LAK": 4.94, "r²SCAN": 4.82}, {"member": "7.4 Å from the electrode's outer plane at interface 1, in the amorphous Al₂O₃, where O93 had three Al", "note": "Its charge state is +2 in HSE06 and r²SCAN and 0 in LAK. In HSE06 and r²SCAN the bonding also changed over 5 Å from the defect (O113–Al194 and Al135–O198), which is particular to this model, and the bands' shifts include that dipole. Atoms there moved by up to 0.8 Å, so in another cell the energy could differ by half an eV or more. In LAK charge +2 is only 0.03 eV higher, and may well be the lower for a lone defect. In r²SCAN charge 0 is only 0.06 eV higher. By a continuum model that is good to about a factor of two, with a charge of +2 its periodic copies raise the formation energy by roughly 0.4 eV, against a lone defect's between the same electrodes.", "HSE06": 5.77, "LAK": 6.25, "r²SCAN": 6.24}, {"member": "8.9 Å from the electrode's outer plane at interface 1, in the amorphous Al₂O₃, where O193 had three Al", "note": "Its charge state is 0 in HSE06, LAK and r²SCAN.", "HSE06": 6.51, "LAK": 6.71, "r²SCAN": 6.76}, {"member": "7.3 Å from the electrode's outer plane at interface 2, in the amorphous Al₂O₃, where O119 had three Al", "note": "Its charge state is 0 in HSE06, LAK and r²SCAN. In HSE06 charge +2 is only 0.29 eV higher, and may well be the lower for a lone defect.", "HSE06": 5.87, "LAK": 6.0, "r²SCAN": 6.14}, {"member": "5.7 Å from the electrode's outer plane at interface 2, in the amorphous Al₂O₃, where O163 had two Al", "note": "Its charge state is 0 in HSE06, LAK and r²SCAN. In HSE06 and r²SCAN the bonding also changed over 5 Å from the defect (Mo13–O137 and Mo1–O137), which is particular to this model, and the bands' shifts include that dipole.", "HSE06": 5.58, "LAK": 5.82, "r²SCAN": 5.88}, {"member": "3.3 Å from the electrode's outer plane at interface 2, in the amorphous Al₂O₃, where O107 had three Al", "note": "In r²SCAN the bonding also changed over 5 Å from the defect (Al149–O182), which is particular to this model, and the bands' shifts include that dipole. Atoms there moved by up to 0.8 Å, so in another cell the energy could differ by half an eV or more. The barrier's shift is this form's, and not the defect's in general. In r²SCAN another form, in which no atom has left its site, is 0.72 eV higher, and at this cell's density shifts it by +0.01 eV instead of −0.60.", "HSE06": 5.47, "LAK": 5.93, "r²SCAN": 5.88, "PBEsol": 5.53}, {"member": "2.5 Å from the electrode's outer plane at interface 2, where O164 had two Al and one Mo", "note": "The barrier's shift is this form's, and not the defect's in general. In r²SCAN another form is 0.03 eV higher, and at this cell's density shifts it by +0.43 eV instead of +0.15.", "HSE06": 5.33, "LAK": 5.62, "r²SCAN": 5.71, "PBEsol": 5.32}], "agreement": {"margin": 0.05, "all methods": {"on_each_member's_sign": {"agree": 9, "disagree": 0}, "on_each_pair's_order": {"agree": 33, "disagree": 2, "too_close_to_tell": 1}}, "LAK against HSE06": {"on_each_member's_sign": {"agree": 9, "disagree": 0}, "on_each_pair's_order": {"agree": 33, "disagree": 2, "too_close_to_tell": 1}, "mean_difference": 0.302, "mean_absolute_difference_as_percent_of_the_mean_size": 5.5, "mean_absolute_difference_in_changes_between_members_as_percent_of_their_mean_size": 18.2}, "r²SCAN against HSE06": {"on_each_member's_sign": {"agree": 9, "disagree": 0}, "on_each_pair's_order": {"agree": 33, "disagree": 1, "too_close_to_tell": 2}, "mean_difference": 0.329, "mean_absolute_difference_as_percent_of_the_mean_size": 6.0, "mean_absolute_difference_in_changes_between_members_as_percent_of_their_mean_size": 10.8}, "PBEsol against HSE06": {"on_each_member's_sign": {"agree": 3, "disagree": 0}, "on_each_pair's_order": {"agree": 3, "disagree": 0}, "mean_difference": 0.00333, "mean_absolute_difference_as_percent_of_the_mean_size": 0.7, "mean_absolute_difference_in_changes_between_members_as_percent_of_their_mean_size": 6.9}}}, {"quantity": "the shift of the electron barrier at the nearer interface, in eV", "methods_and_checks": ["Plane-wave PAW DFT, with waves that fade out about a cutoff of 510 eV and end at 561, a shifted 2×2×1 k-mesh and 0.2 eV of Gaussian smearing, extrapolated to none. The meta-GGA r²SCAN relaxed all the atoms, and so did the screened hybrid HSE06 for a defect that was put over 3.5 Å into the oxide. The other values, with the meta-GGA LAK's and the GGA PBEsol's, are single points on r²SCAN's structures. Each functional's last run had a search for lower electronic states, and a free spin unless a note says otherwise. A hybrid gives the oxide the widest gap of these, and is the least suited to the metal. Against 10 measured barriers for electrons, in stacks with stoichiometric interfaces, HSE06 was 1.34 eV off on average (42% of their size), mostly too low. That failed our check, as it did no better between like cases than predicting no change. Against 8 measured barriers for electrons, in stacks with oxidised interfaces, HSE06 was 0.80 eV off on average (25% of their size), mostly too low. That failed our check, as it did no better between like cases than predicting no change. A defect's shift of the barrier had the measured sign in 9 of 9 cases in HSE06, as a median over sites, though 7 of those medians were under 0.1 eV. No formation energy or size of a shift was checked. The members also differ in their sites' own bonding. The cell is neutral, so any charge on the defect comes from the electrodes, whose Fermi level sets it. Every value is for this cell's 8.9 × 10¹³ defects per cm², with no correction to a lone defect. Inside the oxide that density favours smaller charges, lowers a positive defect's levels and raises a negative one's. No value has vibrations or temperature. "], "members": [{"member": "1.1 Å from the electrode's outer plane at interface 1, where O181 had three Mo and one Al", "HSE06": 0.06, "LAK": 0.07, "r²SCAN": 0.06, "PBEsol": 0.06}, {"member": "3.7 Å from the electrode's outer plane at interface 1, in the amorphous Al₂O₃, where O115 had three Al", "note": "In HSE06 and r²SCAN the bonding also changed over 5 Å from the defect (Al81–O178), which is particular to this model, and the bands' shifts include that dipole. The barrier's shift is this form's, and not the defect's in general. In r²SCAN another form, in which no atom has left its site, is 0.01 eV higher, and at this cell's density shifts it by −0.36 eV instead of −0.76."}, {"member": "3.3 Å from the electrode's outer plane at interface 2, in the amorphous Al₂O₃, where O107 had three Al", "note": "In r²SCAN the bonding also changed over 5 Å from the defect (Al149–O182), which is particular to this model, and the bands' shifts include that dipole. Atoms there moved by up to 0.8 Å, so in another cell the energy could differ by half an eV or more. The barrier's shift is this form's, and not the defect's in general. In r²SCAN another form, in which no atom has left its site, is 0.72 eV higher, and at this cell's density shifts it by +0.01 eV instead of −0.60.", "HSE06": -0.62, "LAK": -0.6, "r²SCAN": -0.6, "PBEsol": -0.56}, {"member": "2.5 Å from the electrode's outer plane at interface 2, where O164 had two Al and one Mo", "note": "The barrier's shift is this form's, and not the defect's in general. In r²SCAN another form is 0.03 eV higher, and at this cell's density shifts it by +0.43 eV instead of +0.15.", "HSE06": 0.14, "LAK": 0.17, "r²SCAN": 0.15, "PBEsol": 0.13}]}]}